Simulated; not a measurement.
{"formula": "NaLiCuH3", "space_group": "P2_1/m", "property": "orbital make-up of the electronic states", "method": {"name": "r²SCAN, with Löwdin's projections of the states", "program": "our DFT code", "known_error": "In our tests on 61 crystals, our DFT code and VASP agreed within 0.05 eV on a centre and 1 point on a share nine times in ten, but another choice of orbitals often changes a share by 10 to 60% of itself, and typically moves a centre by 0.1 eV, or by 0.3 for an early metal's d and 0.7 for a metal's p."}, "notes": ["Our DFT code projects the states on free atoms' orbitals, made orthogonal by Löwdin's method, and our own script averages over energy, so counts and shares are approximate.", "A shell's centre is the mean energy of the middle 80% of its filled states, over all its element's atoms, and its marks are the means around their 10% and 90% points. Its count includes its share of the bonds, so a formally empty shell has one too.", "Energies are from the valence-band top, and states are counted down to −12 eV. A shell may have gaps between its marks, so its centre is a mean and needn't be a level. Weight in a distant band can pull a mark far out, and the centre too.", "The shares of the highest filled and the lowest empty state are means over any states that are degenerate with them. Those within 0.3 eV can differ, since a flatter band nearby can outweigh that state.", "The remaining notes are on the crystal's structure and ground state.", "The gap in r²SCAN is typically 20 to 30% too narrow, by our tests."], "caution": "Some of these results are doubtful; see the notes after them.", "values": {"filled_shells": {"Cu 3d": {"electrons_per_atom": 9.8, "centre_eV": -2.16, "lower_mark_eV": -3.9, "upper_mark_eV": -1.0}, "H 1s": {"electrons_per_atom": 1.5, "centre_eV": -3.47, "lower_mark_eV": -6.3, "upper_mark_eV": -0.7}}, "shares_within_0.3_eV_of_the_valence_band_top_percent": {"Cu 3d": 51, "H 1s": 40, "the rest": 9}, "shares_within_0.3_eV_of_the_conduction_band_bottom_percent": {"H 1s": 5, "Cu 3d": 2, "the rest": 93}, "shares_of_the_highest_filled_state_percent": {"Cu 3d": 47, "H 1s": 45, "the rest": 8}, "shares_of_the_lowest_empty_state_percent": {"H 1s": 4, "Cu 3d": 1, "the rest": 95}}, "structure": {"cell": {"a": 6.425, "b": 3.03, "c": 7.218, "beta": 103.04}, "sites": [["Na", "2e", 0.2026, 0.25, 0.2069], ["Li", "2e", 0.6394, 0.25, 0.1327], ["Cu", "2e", 0.088, 0.25, 0.6231], ["H", "2e", 0.1158, 0.25, 0.8475], ["H", "2e", 0.5656, 0.25, 0.8618], ["H", "2e", 0.8307, 0.25, 0.4682]], "relaxed_in": "r²SCAN", "starting_structure": "a calculated one from the Alexandria database"}, "ground_state": {"method": "r²SCAN", "program": "our DFT code", "energy_above_hull_meV_per_atom": 65, "magnetic_order": "none"}, "notes_on_the_results": {"notes": ["The rest of the states lies in shells that aren't named, such as most elements' outer s, or in no orbital, as between the atoms. At the conduction-band bottom it is so large that the named shells are a poor description. Most metals' empty p shells aren't projected on, so their neighbours' counts and shares take in part of that weight."]}, "run_times": {"this_property": ["Our DFT code, r²SCAN single point with density of states (12 atoms, 128 k-points, 1,296-point k-mesh for the density of states): 13 s on 16 vCPUs (Intel Xeon)."]}}